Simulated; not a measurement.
{"formula": "BaLaCuSe2S", "space_group": "Cmcm", "property": "refractive index and optical absorption", "method": {"name": "r²SCAN+rVV10 by independent particles, moved to HSE06's gap, without excitons, local fields, phonons or spin–orbit coupling", "program": "dft", "known_error": "In our tests on 54 crystals with direct gaps over 1.2 eV, it missed the refractive index measured below the gap by 3% on average, while Abbe numbers were about a quarter too high, and absorption near the edge was often only half the measured."}, "notes": ["r²SCAN+rVV10 misplaces the f levels of La, so the transitions from or to them are unreliable.", "The onsets share the error of HSE06's gap. In our tests on 80 compounds of Cu or Ag, HSE06 missed the measured gap by 0.35 eV on average, and was usually too narrow.", "Coordinates of k are in the reciprocal axes of the conventional cell.", "The remaining notes are on the crystal's structure and ground state.", "r²SCAN+rVV10 puts Cu's and Ag's filled d levels too high, so such a compound's gap is typically 0.6 to 1.1 eV too narrow, and can close."], "values": {"refractive_index_at_long_wavelengths": 2.51, "electronic_permittivity": 6.28, "refractive_index_at_589_nm": 2.69, "refractive_index_at_589_nm_by_polarisation": {"along a": 2.72, "along b": 2.65, "along c": 2.7}, "birefringence_at_long_wavelengths": 0.067, "birefringence_at_589_nm": 0.068, "abbe_number": null, "onset_of_direct_absorption_at_1_per_μm_eV": 2.59, "onset_above_band_gap_eV": 0.63, "onset_of_direct_absorption_at_10_per_μm_eV": 3.58, "direct_absorption_at_589_nm_per_μm": 0, "efficiency_of_an_ideal_solar_cell_0.5_μm_thick_by_direct_absorption_percent": 7.8}, "structure": {"cell": {"a": 4.225, "b": 13.765, "c": 10.831}, "sites": [["Ba", "4c", 0, 0.2652, 0.25], ["La", "4a", 0, 0, 0], ["Cu", "4c", 0, 0.5321, 0.25], ["Se", "8f", 0, 0.3573, 0.5712], ["S", "4c", 0, 0.9379, 0.25]], "relaxed_in": "r²SCAN+rVV10", "starting_structure": "a calculated one from the Open Quantum Materials Database"}, "ground_state": {"method": "r²SCAN+rVV10", "program": "dft", "energy_above_hull_meV_per_atom": 2, "magnetic_order": "none"}, "notes_on_the_results": {"notes": ["Every transition is moved up by 0.70 eV, which makes the least direct gap 2.35 eV, as in HSE06. The band gap in HSE06 is 1.97 eV, and without phonons nothing is absorbed between the two.", "The transition across r²SCAN+rVV10's least direct gap, at the zone-boundary point k = (0, 1, 0), is weak: its Kane energy 2|p|²/m is 0.01 eV, as a mean over polarisations (0.03 along a, 0.00 along b and 0.00 along c). The first transition at that point whose mean Kane energy is 1 eV or more lies 1.09 eV higher.", "Some polarisation reaches 1 per μm at 2.50 eV, and at 2.86 eV all of them do, a spread of 0.36 eV. By axis, it is first reached at 2.76 eV along a, 2.50 eV along b and 2.86 eV along c.", "Up to 9 eV, the mean ε₂, smoothed, has peaks of 8.6 at 4.2 eV, 8.6 at 6.6 eV and 7.7 at 7.8 eV.", "The mean index rises by 0.1933 from 656 to 486 nm, for an Abbe number of 8.8, which doesn't count, since the crystal absorbs at or near those wavelengths.", "Sunlight (AM1.5G) offers 15.4 mA/cm² above the band gap of 1.97 eV, of which a film 500 nm thick on a mirror, with no reflection at its front, absorbs 5.2 by direct transitions. With only the radiative loss of a perfect absorber with that gap, a film's efficiency would be 7.8%. With so indirect a gap a real film also absorbs with a phonon's help, as silicon does, and could be far more efficient."]}, "run_times": {"this_property": ["HSE06 single point with band energies (12 atoms, 81 k-points, bands at 6 k-points): 54 s on 16 vCPUs (AMD EPYC).", "r²SCAN+rVV10 single point with independent-particle optics, 2 runs (12 atoms, 81 k-points): 56 s (1 k-point for the optics, 56 empty bands) and 10 min (91 empty bands) on 4 vCPUs (AMD EPYC).", "Together these used 59 vCPU-minutes."]}}